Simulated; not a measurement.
{"formula": "SrGa2Se4", "space_group": "I422", "property": "effective masses", "method": {"name": "r²SCAN+rVV10 without spin–orbit coupling or phonons, as the bare bands' conductivity masses, averaged over each edge's carriers at 300 K", "program": "The DFT code and BoltzTraP2 26.3.1", "known_error": "In our tests against HSE06 with spin–orbit coupling, r²SCAN's mean masses were 8% off for the electrons of 12 semiconductors and 13% off for the holes of nine, which were mostly too light."}, "notes": ["A carrier's mass is the harmonic mean over directions.", "The distance to the next band is the least at one k-point, among the states within 0.1 eV of the edge.", "Coordinates of k are in the reciprocal axes of the conventional cell.", "The remaining notes are on the crystal's structure and ground state.", "The gap in r²SCAN+rVV10 is typically 20 to 30% too narrow, by our tests."], "caution": "The crystal's structure or ground state is in some doubt; see the notes after the results.", "structure": {"cell": {"a": 7.71, "c": 6.22}, "sites": [["Sr", "2a", 0, 0, 0], ["Ga", "4c", 0, 0.5, 0], ["Se", "8j", 0.1698, 0.6698, 0.25]], "relaxed_in": "r²SCAN+rVV10", "starting_structure": "a calculated one from the Alexandria database"}, "values": {"electron_mass_mₑ": 0.34, "electron_masses_by_direction_mₑ": {"in the ab plane": 0.37, "along c": 0.3}, "electron_density_of_states_mass_mₑ": 0.34, "effective_density_of_conduction_states_at_300_K_per_cm3": 4.9e+18, "conduction_bottom_at": "zone-boundary point k = (1, 0, 0)", "distance_to_the_next_conduction_band_eV": 2.05, "hole_mass_mₑ": 0.81, "hole_masses_by_direction_mₑ": {"in the ab plane": 0.71, "along c": 1.1}, "hole_density_of_states_mass_mₑ": 2.5, "effective_density_of_valence_states_at_300_K_per_cm3": 1e+20, "valence_top_at": "near k = (0.25, 0.25, 0)", "distance_to_the_next_valence_band_eV": 0.01}, "ground_state": {"method": "r²SCAN+rVV10", "program": "dft", "energy_above_hull_meV_per_atom": 20, "magnetic_order": "none"}, "notes_on_the_results": {"notes": ["The remaining notes are on the crystal's structure and ground state.", "The crystal lies 20 meV per atom above another structure of this formula, one from OQMD in space group Fddd.", "Another structure of this formula, one from the Materials Project in space group Cccm, lies 15 meV per atom below the crystal."]}, "run_times": {"this_property": ["r²SCAN+rVV10 single point with band energies, 2 runs (7 atoms, 45 k-points): 7 s (bands at 1 k-point) and 13 s (bands at 40 k-points) on 4 vCPUs (AMD EPYC).", "r²SCAN+rVV10 single point with band energies, 5 runs (7 atoms, 45 k-points): from 12 s (bands at 246 k-points) to 19 s (bands at 320 k-points) on 16 vCPUs (AMD EPYC), summing to 72 s.", "BoltzTraP2, band interpolation and Boltzmann transport (7 atoms, 4 bands, 610 irreducible k-points): 23 s on 4 vCPUs (AMD EPYC).", "Together these used 22 vCPU-minutes."]}}